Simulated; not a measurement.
{"formula": "ScNiPdAl", "space_group": "F-43m", "property": "relaxed structure and formation energy", "method": {"name": "r²SCAN", "program": "dft", "known_error": "On alloys and other crystals with few anions or none in our tests, it missed measured formation enthalpies by 0.05 eV per atom and volumes by 1.5% on average. Its competing phases and elements may have used any of our builds. Put on one zero, their energies agreed within 0.13 meV per atom in nine of ten, but about one magnetic run in fifty ended in another state."}, "notes": ["A learned potential took the relaxation's first steps, and DFT finished it. No distortion of lower symmetry was looked for, except any that an order of spins or orbitals brings, so the crystal may be unstable against one.", "The hull is built from a list of measured and predicted phases of these elements, in the same method. Most of those were relaxed by a learned potential and then loosely by DFT, which in a few left the potential's cell as it was.", "In our tests the cohesive energies of 22 transition metals missed by 0.4 eV per atom on average, and a compound carries its elements' errors in proportion.", "The states at the Fermi level are averaged over about 0.1 eV.", "Our list of phases has no other structure of this formula, so none was compared."], "values": {"formation_energy_eV_per_atom": -0.763, "energy_above_hull_meV_per_atom": 30, "cohesive_energy_eV_per_atom": 4.86, "band_gap_eV": 0.0, "states_at_fermi_level_per_eV_per_atom": 0.51, "unenhanced_sommerfeld_coefficient_mJ_per_K2_per_mol_of_atoms": 1.19, "density_g_per_cm3": 6.64, "volume_Å3_per_atom": 14.82, "magnetic_order": "none", "dimensions_of_bonding": 3, "is_polar": false, "nearest_neighbours_Å": {"Ni–Al": 2.68, "Sc–Ni": 2.68, "Sc–Pd": 2.68}, "neighbours": {"Sc": "4 Ni at 2.68 Å, 4 Pd at 2.68 Å and 6 Al at 3.10 Å", "Ni": "4 Sc at 2.68 Å, 4 Al at 2.68 Å and 6 Pd at 3.10 Å", "Pd": "4 Sc at 2.68 Å, 4 Al at 2.68 Å and 6 Ni at 3.10 Å", "Al": "4 Ni at 2.68 Å, 4 Pd at 2.68 Å and 6 Sc at 3.10 Å"}, "lowest_mixture_of_other_formulas": [{"formula": "ScNi2Al", "space_group": "Fm-3m", "share_of_atoms": 0.5, "formation_energy_eV_per_atom": -0.622, "structure_is_from": "the Materials Project"}, {"formula": "ScPd2Al", "space_group": "Fm-3m", "share_of_atoms": 0.5, "formation_energy_eV_per_atom": -0.965, "structure_is_from": "the Materials Project"}], "energy_above_that_mixture_meV_per_atom": 30}, "structure": {"cell": {"a": 6.19}, "sites": [["Sc", "4a", 0, 0, 0], ["Ni", "4c", 0.25, 0.25, 0.25], ["Pd", "4d", 0.75, 0.75, 0.75], ["Al", "4b", 0.5, 0.5, 0.5]], "relaxed_in": "r²SCAN", "before_relaxation": {"source": "a calculated one from the Open Quantum Materials Database", "space_group": "F-43m", "cell": {"a": 6.232}, "sites": [["Sc", "4a", 0, 0, 0], ["Ni", "4c", 0.25, 0.25, 0.25], ["Pd", "4d", 0.75, 0.75, 0.75], ["Al", "4b", 0.5, 0.5, 0.5]]}}, "notes_on_the_results": {"notes": ["The formation energy is relative to hcp Sc (ferromagnetic in r²SCAN, unlike the real metal; the moments lower that metal by about 40 meV per Sc atom), ferromagnetic fcc Ni, fcc Pd (ferromagnetic in r²SCAN, unlike the real metal; the moments lower that metal by about 10 meV per Pd atom) and fcc Al.", "No lower state came from starting with parallel or opposed spins."]}, "run_times": {"relaxation_and_ground_state": ["The learned potential PET-OMat, first guess at the structure, which DFT may not use (4 atoms): 10 s on 4 vCPUs (AMD EPYC).", "r²SCAN single point, 7 runs: from 4 s (4 atoms, 8×8×8 k-mesh, spin-polarised, light settings) to 14 s (8 atoms, 256 k-points, spin-polarised, light settings) on 4 vCPUs (AMD EPYC), summing to 49 s.", "r²SCAN relaxation, 2 runs (4 atoms): 9 s (15×15×15 k-mesh, 4 steps) and 10 s (9×9×9 k-mesh, 5 steps) on 4 vCPUs (AMD EPYC).", "r²SCAN single point with band energies (4 atoms, 9×9×9 k-mesh, bands at 132 k-points): 8 s on 4 vCPUs (AMD EPYC).", "Together these used 5.7 vCPU-minutes."]}}